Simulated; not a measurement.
{"formula": "InTe", "space_group": "R-3m", "property": "point defect", "of": {"defect": "F on Te's site"}, "method": {"name": "HSE06 supercell at one k-point, with the atoms held where r²SCAN+rVV10 left them after a search in PBEsol, and corrected for its size", "program": "VASP 6.6.1, with our DFT code for the band gap and the permittivities, and pydefect 0.10.1 for the correction"}, "notes": ["Charges from +1 to −1 were calculated, in a supercell of 48 atoms whose images lie 12.7 Å apart. There, at one mean-value k-point, away from Γ, VASP relaxed ten defect structures with PBEsol, and then, with r²SCAN+rVV10, the best at each charge that the defect held. A relaxation stops, often at its first step in the second functional, once it is predicted to gain under 4 meV more in the first or 8 meV in the second, and that gain is counted. One that runs out of steps may have up to 50 meV left. The size correction (after Kumagai and Oba) uses a static permittivity of 8.7 to 11.7 by axis.", "Only the nearest neighbours are listed, so longer bonds may be left out.", "The remaining notes are on the crystal's structure and ground state.", "Without spin–orbit coupling, a narrow gap in r²SCAN+rVV10 of a compound of Sb, Te, Hg or Tl can be too wide as well as too narrow."], "values": {"host_band_gap_eV": 0.96, "stable_charges": [1, -1], "transition_levels": [{"charges": "+1/-1", "above_valence_band_eV": 0.37, "below_conduction_band_eV": 0.59}]}, "structure": {"cell": {"a": 4.317, "c": 26.71}, "sites": [["In", "6c", 0, 0, 0.052], ["Te", "6c", 0, 0, 0.2298]], "relaxed_in": "r²SCAN+rVV10", "starting_structure": "a calculated one from the Alexandria database"}, "ground_state": {"method": "r²SCAN+rVV10", "program": "our DFT code", "energy_above_hull_meV_per_atom": 0, "magnetic_order": "none"}, "notes_on_the_results": {"notes": ["VASP then ran HSE06 on three of the defect's structures and on the perfect cell, with the atoms held. Those are the states that were stable in r²SCAN or might become so, and the hybrid hasn't tested any other charge. The valence-band top is the perfect cell's highest level, moved by r²SCAN's step from its k-point to the true top, and the gap of 1.0 eV is HSE06's by our DFT code. These values leave out spin–orbit coupling, which narrows the ground state's gap by 0.10 eV.", "As the Fermi level rises through the gap, the defect's charge goes from +1 to −1. (+1/−1) lies 0.37 eV above the valence-band top and 0.59 eV below the conduction-band bottom. It takes more than one electron at once (negative U), and there the charge 0 lies 0.13 eV higher.", "Counting from the valence-band top, the study from r²SCAN+rVV10's energies, in the same gap, has (+1/−1) at 0.27 eV.", "At a charge of +1, it has 3 In at 2.36 to 2.45 Å, where Te had 3 In at 2.85 Å, and lies 1.1 Å off the site. At a charge of −1, it has 2 In at 2.13 to 2.28 Å, where Te had 3 In at 2.85 Å (of which 1 In is now 3.18 Å away), and lies 1.3 Å off the site, and 2 In atoms have moved 0.7 Å towards the defect's site."], "on_the_method": {"known_error": "Twenty donors' levels were 0.13 eV from measured ones on average, but the eight deeper than 0.1 eV were 0.3 off and the worst 1.2."}}, "run_times": {"this_property": ["Our DFT code, r²SCAN single point, 2 runs (4 atoms): 5 s (81 k-points) and 7 s (338 k-points) on 4 vCPUs (AMD EPYC).", "Our DFT code, r²SCAN single point with band energies, 2 runs (4 atoms, 196 k-points): 7 s (bands at 9 k-points) and 9 s (bands at 88 k-points) on 4 vCPUs (AMD EPYC).", "Our DFT code, HSE06 single point with band energies (4 atoms, 100 k-points, bands at 2 k-points): 6.8 min on 16 vCPUs (AMD EPYC).", "Our DFT code, r²SCAN single point with band energies (4 atoms, 196 k-points, bands at 4 k-points): 7 s on 4 vCPUs (AMD EPYC).", "Our DFT code, r²SCAN DFPT Γ-point phonons, permittivity and Born charges with their ground state (4 atoms, 338 k-points, further k-points of its own for the field's response): 43 s on 16 vCPUs (AMD EPYC).", "pydefect, finite-size charge corrections, 11 runs: 1 to 3 s each on 4 vCPUs (AMD EPYC), summing to 23 s.", "Its runs, timed or not, include those on the perfect crystal, and the semilocal search for the defect's structures."]}}